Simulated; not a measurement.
{"formula": "RbBi2Br7", "space_group": "P-1", "property": "effective masses", "method": {"name": "r²SCAN+rVV10 without spin–orbit coupling or phonons, as the bare bands' conductivity masses, averaged over each edge's carriers at 300 K", "program": "The DFT code and BoltzTraP2 26.3.1"}, "notes": ["A carrier's mass is the harmonic mean over directions.", "The distance to the next band is the least at one k-point, among the states within 0.1 eV of the edge.", "Spin–orbit coupling on its heavy atoms can change the masses markedly.", "Coordinates of k are in the reciprocal axes of the conventional cell.", "The remaining notes are on the crystal's structure and ground state.", "Without spin–orbit coupling, the gap in r²SCAN+rVV10 of a compound of Pb, Bi or Po can be far wider than the real one, as it is in PbTe and Bi₂Te₃.", "With spin–orbit coupling a gap in r²SCAN+rVV10 is usually too narrow, so it needn't be nearer the real one than the gap without."], "caution": "Some of these results are doubtful; see the notes after them.", "values": {"electron_mass_mₑ": 1.6, "electron_masses_by_direction_mₑ": {"at 13° from [10−1]": 0.89, "at 21° from [101]": 1.9, "at 14° from the normal to the ac plane": 5.9}, "electron_density_of_states_mass_mₑ": 3.9, "effective_density_of_conduction_states_at_300_K_per_cm3": 2e+20, "conduction_bottom_at": "Γ", "distance_to_the_next_conduction_band_eV": 0.0, "hole_mass_mₑ": 4.8, "hole_masses_by_direction_mₑ": {"at 23° from [110]": 3.9, "at 12° from [1−10]": 4.5, "at 13° from the normal to the ab plane": 6.8}, "hole_density_of_states_mass_mₑ": 4.7, "effective_density_of_valence_states_at_300_K_per_cm3": 2.6e+20, "valence_top_at": "zone-boundary point k = (0, 0, 0.5)", "distance_to_the_next_valence_band_eV": 0.0}, "structure": {"cell": {"a": 7.459, "b": 9.521, "c": 10.451, "alpha": 75.66, "beta": 84.46, "gamma": 76.63}, "sites": [["Rb", "2i", 0.1072, 0.1397, 0.1963], ["Bi", "2i", 0.1897, 0.292, 0.5663], ["Bi", "2i", 0.3715, 0.643, 0.1224], ["Br", "2i", -0.0057, 0.7809, 0.1599], ["Br", "2i", 0.135, 0.6244, 0.5713], ["Br", "2i", 0.2263, 0.0092, 0.5561], ["Br", "2i", 0.2481, 0.4881, 0.947], ["Br", "2i", 0.382, 0.876, 0.9208], ["Br", "2i", 0.3872, 0.3417, 0.328], ["Br", "2i", 0.4541, 0.7987, 0.2986]], "relaxed_in": "r²SCAN+rVV10", "starting_structure": "a calculated one from the Materials Project"}, "ground_state": {"method": "r²SCAN+rVV10", "program": "dft", "energy_above_hull_meV_per_atom": 6, "magnetic_order": "none"}, "notes_on_the_results": {"notes": ["HSE06 puts the valence top at zone-boundary point k = (0, 0.5, 0.5), so the holes' masses may differ from these.", "With spin–orbit coupling the conduction bottom is at a point near k = (0.21, 0.25, −0.21), so the electrons' masses may differ from these."], "on_the_method": {"known_error": "We have no test on bands as narrow as its holes', whose masses depend strongly on the functional, and whose real carriers often hop as small polarons."}}, "run_times": {"this_property": ["r²SCAN+rVV10 single point with band energies, 7 runs (20 atoms, 18 k-points): from 7 s (bands at 1 k-point) to 46 s (bands at 320 k-points) on 16 vCPUs (AMD EPYC), summing to 3.5 min.", "BoltzTraP2, band interpolation and Boltzmann transport (20 atoms, 12 bands, 606 irreducible k-points): 31 s on 4 vCPUs (AMD EPYC).", "Together these used 58 vCPU-minutes."]}}